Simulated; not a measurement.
{"formula": "Y8GaSn2", "space_group": "C2/m", "property": "Bader charges", "method": {"name": "r²SCAN, with Bader's analysis of the density", "program": "our DFT code", "known_error": "In our tests on over 100 crystals, our DFT code's and VASP's mean charges of an element differed by 0.01 e in the median, and by about 0.3 e at most, in perchlorates, where our DFT code's match a calculation with all the electrons."}, "notes": ["Sites are numbered by element in the order of the structure's list, and are given only where an element's atoms differ by 0.05 e or more.", "A Bader charge is not an oxidation state: in a salt it's usually smaller, and in an alloy it also counts how the atoms share the space.", "Our own script averages the atoms' charges, and gives any maximum of the density on a bond between two like atoms of a non-metal or metalloid to those atoms.", "Electrons between the atoms, as in an electride, count as an atom's unless the density has a maximum there.", "The values leave out spin–orbit coupling."], "caution": "The crystal's structure or ground state is in some doubt; see the notes after the results.", "structure": {"cell": {"a": 19.4, "b": 5.044, "c": 6.74, "beta": 104.63}, "sites": [["Y", "4i", 0.0899, 0, 0.465], ["Y", "4i", 0.1535, 0, 1.0008], ["Y", "4i", 0.2819, 0, 0.6777], ["Y", "4i", 0.4789, 0, 0.2181], ["Ga", "2a", 0, 0, 0], ["Sn", "4i", 0.3203, 0, 0.2453]], "relaxed_in": "r²SCAN", "starting_structure": "a calculated one from the Alexandria database"}, "values": {"mean_charges_e": {"Y": 0.95, "Ga": -2.7, "Sn": -2.47}, "charges_of_unlike_sites_e": {"Y1": 0.82, "Y2": 1.08, "Y3": 1.05, "Y4": 0.87}, "mean_basin_volumes_Å3": {"Y": 23.8, "Ga": 41.1, "Sn": 43.9}}, "ground_state": {"method": "r²SCAN", "program": "our DFT code", "energy_above_hull_meV_per_atom": 121, "magnetic_order": "ferromagnetic"}, "notes_on_the_results": {"notes": ["The remaining notes are on the crystal's structure and ground state.", "DFT often gives a metal weak moments that the real one lacks, so this one's may not be real."]}, "run_times": {"this_property": ["Our DFT code, r²SCAN single point with Bader charges (11 atoms, 280 k-points, spin-polarised): 39 s on 16 vCPUs (AMD EPYC)."]}}